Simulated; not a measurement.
{"film": "amorphous Ga₂O₃", "defect": "one added H", "method": "Plane-wave PAW DFT in VASP 6.6.1, with the potentials In_d, Ga_d_GW, Zn, O and H, at 450 eV, in a periodic amorphous cell of about 72 metal atoms, made self-consistent at the one k-point (¼, ¼, ¼). Each run begins with a rough one in PBEsol, which in a charged cell gives a BRMIX warning, as it starts from neutral atoms. Every run is a single point at a structure that r²SCAN relaxed in our DFT code, in a cell that a learned potential had quenched. A defect's structure is a minimum from a search about one site. It needn't be the lowest there, nor its charge the stable one. The cell has one defect for about 100 O, and a uniform background cancels any charge. Its O are matched to the perfect film's by the least movement, which also names any vacant site, and a distance from the defect is from the nearest of that site and its H. r²SCAN and LAK are meta-GGAs, and HSE06 is a screened hybrid. A shift is a core electron's binding energy, as XPS sees it, less its element's mean in the perfect cell. An initial-state shift has no hole, and is that of the depth of r²SCAN's 1s level, for the metals too. A shift with the hole comes from the cost in total energy of taking an electron from one atom's O 1s, In 3d, Ga 2p or Zn 2p shell and out of the cell, while the valence electrons relax, without spin, and the atoms and the other core electrons are held. That cost less the 1s level's depth is set against its mean over eight O, or two atoms of that metal, drawn at random from the perfect cell, and the difference is added to the initial-state shift. A defect's cell is aligned with the perfect one on the levels of the half of the atoms that lie furthest from the defect. The atoms described are any hydroxyl's O, the nearest metal to any H on metal and, where electrons are trapped, the nearby metal or pair of metals whose spheres gain most s electrons in r²SCAN. Beside an H, those must also match the metals that hold the electrons in our DFT code. If that leaves no O or no metal, the most changed one is added, which is that within 4 Å whose 1s level the defect moves most, up or down. In, Ga and Zn count as bonded to O within 2.65, 2.35 and 2.5 Å, and to H within 2.45, 2.2 and 2.25, and H to O within 1.3.", "film's_making": "The film is modelled by 8 cubic, periodic and stoichiometric cells of 180 atoms, with no surface and no hydrogen of their own. A learned potential cooled each from a melt, at 10 K/ps from 1,900 to 700 K, at no pressure. r²SCAN relaxed the cells to zero pressure, though a cube keeps a shear stress of about 1 GPa, and aged them: it put a vacancy (neutral, and +2) or a proton at each O, or a hydride beside each metal atom, relaxed, undid that and relaxed again, and kept any form that was over 0.04 eV lower with no O–O or metal–metal bond. A wider search can still find lower ones. A sputtered or ALD film isn't made so, and its structure may differ.", "known_errors": "An initial-state shift can have the wrong sign beside a defect: in our first 450 or so defects, r²SCAN's hole added 0.4 to 1.0 eV at a hydroxyl, and took 0.3 to 1.0 eV from a metal with trapped electrons, 0.2 ± 0.1 from a hydride's metal and 0.1 ± 0.2 from an O beside a vacancy. Beside a charged defect that was alone, with no free carriers, the shifts would be roughly 0.2 eV higher for each positive charge and lower for each negative one, which can be 100% of them, and that isn't added. The few drawn atoms leave the zero of the shifts with a hole unsure by about 0.04 eV, or 8% of a shift of 0.5 eV. In five defects' cells, a cutoff of 600 eV or four k-points moved r²SCAN's shifts by at most 0.01 eV, or 2% of their mean size. Between gases, such shifts were within about 5% of those of PySCF with all electrons, though each metal had only two or three gases. No larger cell was tried, and no second code has repeated a film.", "lab_check": "Against hydroxyls' measured O 1s shifts in eight crystalline hydroxides and oxyhydroxides, r²SCAN's were 14% (0.16 eV) off on average, mostly too small, which passes our bar of 25%. LAK's and HSE06's were 12% off. In amorphous InGaZnO₄, ZnGa₂O₄ and ZnAl₂O₄, seven separations of O 1s from a metal's line, less the same in that metal's own oxide, were 92% (0.23 eV) off in r²SCAN, which misses that bar, though the sources themselves scatter by 0.1 to 0.3 eV. The shifts of metal–metal bonds in GaSe and InSe had the right sign and were 33% too small, but are too few for a test. No shift at a vacancy or a hydride was checked.", "series": "XPS shifts: added H atoms in amorphous Ga₂O₃", "cell": {"name": "cell 3, site 104", "atoms_with_no_defect": "Ga72 O108", "side_Å": 12.74, "film's_density_g/cm³": 5.26}, "charge": "−1", "hydrogen_is": "a hydroxyl", "atoms_within_4_Å_of_the_defect_or_described_below,_by_their_numbers_in_this_cell,_xyz_in_Å": "H 180: 0.00 0.00 0.00; O 176: -0.55 0.21 -0.77; O 172: 2.10 0.88 -0.31; Ga 6: 0.68 1.68 -1.57; Ga 43: -2.35 0.44 -0.27; O 74: -0.13 1.65 1.92; O 133: -2.11 -0.66 1.46; O 126: 1.15 -1.02 2.23; Ga 25: -0.62 -1.61 2.15; O 179: -0.39 2.98 -0.59; O 104: 1.56 0.37 -2.65; Ga 24: -0.47 -3.16 0.20; Ga 7: 2.97 -0.24 -1.63; O 173: -2.76 1.78 0.98; Ga 70: -1.95 1.26 2.62; Ga 37: 0.08 3.31 1.14; O 73: 1.05 -3.22 -0.90; Ga 42: 2.79 1.86 1.04; Ga 20: 0.92 0.75 3.36; O 72: -0.88 -0.10 3.53; O 101: -2.89 1.22 -1.91; O 119: -0.63 2.13 -2.98; O 124: -3.68 -0.98 -0.47; O 131: -2.10 -1.20 -3.07; Ga 17: -1.82 0.71 -3.47", "about_this_form": ["Its H is bonded as at charge +1, and metals nearby trap the two further electrons. Except in Ga-rich films with no In, such forms nearly always lie over their site's form at +1 in HSE06, even with the Fermi level at the conduction edge.", "The film doesn't go back once this defect is undone, so its changes include a lasting rearrangement."], "atoms": [{"line": "O 1s of atom 176", "is": "a hydroxyl's O", "neighbours_(and_how_many_O_each_metal_has)": "Ga at 1.88 Å (5 O), Ga at 2.08 Å (6 O); H at 0.968 Å", "from_the_defect_Å": 0.97, "in_the_perfect_film": "Ga at 1.83 Å (4 O), Ga at 1.88 Å (5 O), Ga at 2.01 Å (5 O)", "moved_from_there_Å": 0.13, "initial-state_shift_in_r²SCAN_eV": 0.29, "of_which_the_change_from_the_perfect_film_eV": 0.23, "shift_with_the_hole_eV": {"r²SCAN": 0.87, "LAK": 1.0, "HSE06": 0.87}}, {"line": "Ga 2p of atom 24", "is": "a metal with a share of the trapped electrons", "neighbours": "O at 1.87 and 1.94 Å; nearest metal Ga at 2.49 Å", "from_the_defect_Å": 3.2, "in_the_perfect_film": "O at 1.83, 1.87, 1.88 and 1.94 Å; nearest metal Ga at 2.89 Å", "moved_from_there_Å": 2.54, "s_electrons_gained_in_r²SCAN": 0.26, "initial-state_shift_in_r²SCAN_eV": 0.44, "of_which_the_change_from_the_perfect_film_eV": -0.21, "shift_with_the_hole_eV": {"r²SCAN": 0.09, "LAK": 0.11, "HSE06": 0.09}}], "other_atoms_within_4_Å": {"columns": "the atom (and its neighbours), its distance from the defect in Å, its initial-state shift in r²SCAN, and the change in that from the perfect film, in eV", "rows": ["O 172 (Ga3) 2.30 -0.32 -0.89", "Ga 6 (6 O, was 5 O) 2.40 -0.45 -0.36", "Ga 43 (5 O) 2.41 0.00 -0.03", "O 74 (Ga3) 2.54 -0.58 -0.52", "O 133 (Ga4, was Ga3) 2.65 -0.03 -0.06", "O 126 (Ga3) 2.71 -0.12 -1.02", "Ga 25 (4 O) 2.76 -0.12 -0.05", "O 179 (Ga3) 3.06 -0.48 -0.29", "O 104 (Ga3) 3.10 -0.43 -0.34", "Ga 7 (5 O) 3.40 -0.06 -0.14", "O 173 (Ga3) 3.43 0.09 -0.33", "Ga 70 (6 O, was 5 O) 3.50 0.10 -0.37", "Ga 37 (4 O) 3.50 -0.18 -0.16", "O 73 (Ga3) 3.51 0.09 -0.32", "Ga 42 (4 O) 3.51 0.01 -0.47", "Ga 20 (6 O, was 5 O) 3.56 -0.22 -0.52", "O 72 (Ga4) 3.64 -0.20 -0.86", "O 101 (Ga3) 3.68 -0.26 0.24", "O 119 (Ga3) 3.72 -0.62 -0.10", "O 124 (Ga3) 3.84 0.32 0.23", "O 131 (Ga3) 3.90 -0.38 0.07", "Ga 17 (5 O) 3.98 -0.09 0.09"]}, "initial-state_shifts_in_r²SCAN_of_the_cell's_107_O_other_than_a_hydroxyl's": {"mean_change_from_the_perfect_film_of_the_13_within_4_Å_eV": -0.32, "greatest_eV": {"here": 0.59, "at_the_same_sites_in_the_perfect_film": 0.91}, "number_over_+0.8_eV": {"here": 0, "at_the_same_sites_in_the_perfect_film": 1}}, "rough_addition_to_the_shifts_beside_the_defect_if_it_were_alone,_with_no_background_or_free_carriers,_as_a_point_charge_in_the_film's_calculated_static_permittivity_eV": -0.24, "mean_seconds_for_one_hole_on_16_vCPUs,_with_the_last_two_starting_from_r²SCAN's_orbitals": {"the start in PBEsol": 322, "r²SCAN": 367, "LAK": 328, "HSE06": 2666}, "run_times": ["r²SCAN ground state, with core levels and field gradients, in VASP, 2 runs (180 to 181 atoms): 475 to 724 s each on 16 vCPUs (AMD EPYC, Intel Xeon).", "single points with a core hole in r²SCAN, then LAK, then HSE06, in VASP, 2 runs (181 atoms): 3,584 to 3,786 s each on 16 vCPUs (AMD EPYC, Intel Xeon).", "LAK ground state, with core levels and field gradients, in VASP (181 atoms): 799 s on 16 vCPUs (Intel Xeon).", "HSE06 ground state, with core levels and field gradients, in VASP (181 atoms): 2,674 s on 16 vCPUs (Intel Xeon)."]}